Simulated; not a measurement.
{"formula": "CaFeZnP", "space_group": "P4/nmm", "property": "Bader charges", "method": {"name": "r²SCAN, with Bader's analysis of the density", "program": "our DFT code", "known_error": "In our tests on over 100 crystals, our DFT code's and VASP's mean charges of an element differed by 0.01 e in the median, and by about 0.3 e at most, in perchlorates, where our DFT code's match a calculation with all the electrons."}, "notes": ["A Bader charge is not an oxidation state: in a salt it's usually smaller, and in an alloy it also counts how the atoms share the space.", "Our own script averages the atoms' charges, and gives any maximum of the density on a bond between two like atoms of a non-metal or metalloid to those atoms.", "Electrons between the atoms, as in an electride, count as an atom's unless the density has a maximum there.", "The remaining notes are on the crystal's structure and ground state.", "r²SCAN puts the magnetic metals Cr, Fe and Co too low in energy beside many of their compounds, so one that has been made can seem unstable, most of all where that element is among its competing phases.", "In square sheets of Fe in tetrahedra, r²SCAN gives moments that are too large, and often a gap. Real crystals with such sheets are mostly metals, with smaller moments or, as in FeSe and LiFeAs, no magnetic order.", "r²SCAN can give a metal moments that are too large, or that the real one lacks, and can choose the wrong order."], "caution": "The crystal's structure or ground state is in some doubt; see the notes after the results.", "values": {"mean_charges_e": {"Ca": 1.38, "Fe": 0.4, "Zn": -0.45, "P": -1.33}, "mean_basin_volumes_Å3": {"Ca": 14.6, "Fe": 11.4, "Zn": 25.4, "P": 23.9}}, "structure": {"origin_choice": 2, "cell": {"a": 3.725, "c": 10.863}, "sites": [["Ca", "2c", 0.25, 0.25, 0.2467], ["Fe", "2a", 0.75, 0.25, 0], ["Zn", "2b", 0.75, 0.25, 0.5], ["P", "2c", 0.25, 0.25, 0.8778]], "relaxed_in": "r²SCAN", "starting_structure": "a calculated one from the Alexandria database"}, "ground_state": {"method": "r²SCAN", "program": "our DFT code", "energy_above_hull_meV_per_atom": 192, "magnetic_order": "antiferromagnetic"}, "notes_on_the_results": {"notes": ["The remaining notes are on the crystal's structure and ground state.", "In its magnetic order, a distortion strains the crystal by up to 1.2%, which is averaged out in the structure that is given."]}, "run_times": {"this_property": ["Our DFT code, r²SCAN single point with Bader charges (16 atoms, 294 k-points, spin-polarised): 17 s on 16 vCPUs (AMD EPYC)."]}}